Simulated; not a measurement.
{"title": "an adsorbed RuO₃ taking O from the terrace, and leaving as RuO₄, on Ru(10-10) with 9 O on the cell's terrace", "sort": "a metal adatom's uptake of a ligand, and its desorption", "process": "chemical etching, by neutral molecules or atoms in a vacuum, with no ions, light or solvent", "equation": "*RuO₃ + *O → RuO₄(g)", "notation": "A star marks an atom or group that is bound to the metal, and (g) one molecule in the gas. The adatom is written with every ligand that touches it, whether or not that also touches the terrace.", "surface": "Ru(10-10), with one Ru adatom as *RuO₃, and 9 further O on the terrace in each cell (9.8 per nm²). A learned potential relaxed 240 arrangements, and DFT 3 of the lowest that have just those ligands on the adatom, a further O near it and a whole terrace. The lowest that kept those ligands and the terrace in DFT is used, and another form may be lower.", "series": [{"series": "A metal's adatom takes a ligand from the terrace and desorbs (the element that it takes: O; the atoms of that element that it already has: 3; its other ligands, which are O atoms: 0; the atoms of that element on the cell's terrace: 9)", "what_changes": "the metal and its face", "here": "Ru on Ru(10-10)"}, {"series": "A metal's adatom takes a ligand from the terrace and desorbs (the metal and its face: Ru on Ru(10-10); the atoms of that element that it already has: 3; its other ligands, which are O atoms: 0; the atoms of that element on the cell's terrace: 9)", "what_changes": "the element that it takes", "here": "O"}, {"series": "A metal's adatom takes a ligand from the terrace and desorbs (the metal and its face: Ru on Ru(10-10); the element that it takes: O; its other ligands, which are O atoms: 0; the atoms of that element on the cell's terrace: 9)", "what_changes": "the atoms of that element that it already has", "here": 3}, {"series": "A metal's adatom takes a ligand from the terrace and desorbs (the metal and its face: Ru on Ru(10-10); the element that it takes: O; the atoms of that element that it already has: 3; its other ligands, which are O atoms: 0)", "what_changes": "the atoms of that element on the cell's terrace", "here": 9}], "method": {"slab": "The slab was cut from the bulk crystal, with 8 atomic layers. The lowest 4 are held at the bulk's places. For this record DFT relaxed all but the 32 held atoms of the slab's 77 (Ru₆₅O₁₂), in a periodic cell of 10.79 by 10.07 Å at 122° (0.92 nm²) that is 25 Å high.", "dft": "Plane-wave PAW DFT, with a cutoff of 540 eV (around which the plane waves fade out), a 3×3 mesh of k-points centred on Γ, Gaussian smearing of 0.2 eV and a dipole correction. Each gas is one molecule in a box, at the same cutoff. Structures were converged on r²SCAN+rVV10's own forces, to 0.03 eV/Å unless a doubt says otherwise, by our optimiser, in which a learned potential only chooses the next point. Each energy is then a single point with a search for lower electronic states, magnetic ones included. The values in rev-vdW-DF2 and RPBE are such single points on r²SCAN+rVV10's structures, and not those methods' own minima or saddles. RPBE has no dispersion term, so can put a state that dispersion binds, as it does a large adsorbed molecule, far too high.", "search": "Paths were searched with the potential PET-MAD (PET-MAD-S 1.6, learned from r²SCAN without spin), with D3(BJ) added. From 8 choices of reacting atoms it relaxed 387 poses with the bonds half made, tried to climb from 26 of them to saddles, and drove the bonds from 40 other starts, and found 43 paths, repeats included. The choices were of these sorts: with O pulled along the terrace; with O pulled off the terrace. 4 of the lowest paths were then tried in DFT. The record gives the lowest, preferring those without side reactions. Each saddle has a negative curvature in DFT, and was followed down on both sides. A lower path, or another reaction altogether, may exist. Beside those counts, a second search from 57 new starts, with another learned potential, offered DFT no further path.", "zero_point_terms": "They are harmonic, from the vibrations of 8 atoms at and around the reacting bonds, with all the others held.", "warnings": "The optimiser's points go through the program's interface for dynamics, which can warn of a trajectory's energy whenever the search jumps to an unrelated structure. A real change of electronic state at a given structure shows against its single point, and is then listed as a doubt."}, "known_errors": ["This sort of step hasn't been checked against measurements. In a related check of 14 measured bonds of H, O, Cl and I atoms to metals, r²SCAN+rVV10 overbound by a mean 12% (28% in the four with a halogen), where RPBE erred by 5%.", "In 25 such steps whose site and path were searched again, from other seeds and harder, the barrier moved by a mean 0.09 eV (16%). It fell by 0.1 to 0.2 eV in four, and rose by 0.1 to 0.5 eV in six. ", "Energies are electronic ones, extrapolated to no smearing, with no zero-point, thermal or entropy terms and no spin–orbit coupling. They hold for this slab and coverage, and the slab's size wasn't varied for this case.", "The adatom stands for one that a step edge, an ion or earlier etching has supplied, and the cost of making it isn't included. Real metals often etch through a thicker reacted layer, or as dimers and trimers, which weren't calculated."], "doubts": ["Some of these results are doubtful; see the notes after them."], "reacting_bonds": {"mechanism_searched": "The adatom binds one more O, which may also stay bound to the terrace. The path ends at the adsorbed RuO₄, if that has a minimum, and the desorption is then given only as an energy.", "bonds_to_form": ["Ru65–O71"], "bonds_free_to_break_or_stay": ["Ru62–O71", "Ru64–O71"]}, "outcome": "One saddle was found on the path. The step's largest rise is from the surface before the step to the products apart. Another ligand's bond also changes on the way, so the path isn't that of this uptake alone. At the path's end the new ligand is on 2 terrace atoms.", "values": [{"quantity": "barrier, on a path with further reactions", "definition": "The energy of the saddle less that of the surface before the step.", "eV": {"r²SCAN+rVV10": 0.82, "rev-vdW-DF2": 0.78, "RPBE": 0.89}, "agreement": "The slab's 2 methods with dispersion span 0.04 eV, or 5% of r²SCAN+rVV10's value.", "zero_point_term_to_add_eV": {"r²SCAN+rVV10": -0.02}}, {"quantity": "reverse barrier, with further reactions", "definition": "The energy of the saddle less that of the path's end. It isn't that of the equation as written, since other bonds have changed too (in the path's end, Ru65–O66 parted).", "eV": {"r²SCAN+rVV10": 0.74, "rev-vdW-DF2": 0.65, "RPBE": 0.52}, "agreement": "The slab's 2 methods with dispersion span 0.09 eV, or 12% of r²SCAN+rVV10's value.", "zero_point_term_to_add_eV": {"r²SCAN+rVV10": -0.04}}, {"quantity": "largest rise", "definition": "Each method's own largest rise from one state to a later one, between the reactants and the products, among the states that it calculated. In r²SCAN+rVV10 it's from the surface before the step to the products apart.", "eV": {"r²SCAN+rVV10": 3.6, "rev-vdW-DF2": 2.89, "RPBE": 0.96}, "agreement": "The slab's 2 methods with dispersion span 0.71 eV, or 20% of r²SCAN+rVV10's value.", "zero_point_term_to_add_eV": {"r²SCAN+rVV10": 0.01}}, {"quantity": "reaction energy", "definition": "The energy of the products apart less that of the surface before the step. It's negative where the step releases energy. The surface after is the lowest of 4 relaxed forms.", "eV": {"r²SCAN+rVV10": 3.6, "rev-vdW-DF2": 2.89, "RPBE": 0.96}, "agreement": "The slab's 2 methods with dispersion agree on the sign, and span 0.71 eV, or 20% of r²SCAN+rVV10's value. RPBE, without dispersion, has the same sign as r²SCAN+rVV10.", "zero_point_term_to_add_eV": {"r²SCAN+rVV10": 0.01}}, {"quantity": "reaction energy before anything leaves, with further reactions", "definition": "The energy of the path's end less that of the surface before the step. The path's end may not be the adsorbed product's lowest form. It isn't that of the equation as written, since other bonds have changed too (in the path's end, Ru65–O66 parted).", "eV": {"r²SCAN+rVV10": 0.08, "rev-vdW-DF2": 0.12, "RPBE": 0.36}, "agreement": "The slab's 2 methods with dispersion agree on the sign, and span 0.04 eV. RPBE, without dispersion, has the same sign as r²SCAN+rVV10.", "zero_point_term_to_add_eV": {"r²SCAN+rVV10": 0.01}}, {"quantity": "desorption energy of what leaves, with further reactions", "definition": "The energy of the products apart less that of the path's end. It includes the surface's relaxation afterwards, and no barrier to it was searched for. The path's end may not be the adsorbed product's lowest form. It isn't that of the equation as written, since other bonds have changed too (in the path's end, Ru65–O66 parted).", "eV": {"r²SCAN+rVV10": 3.52, "rev-vdW-DF2": 2.77, "RPBE": 0.6}, "agreement": "The slab's 2 methods with dispersion agree on the sign, and span 0.75 eV, or 21% of r²SCAN+rVV10's value. RPBE, without dispersion, has the same sign as r²SCAN+rVV10.", "zero_point_term_to_add_eV": {"r²SCAN+rVV10": 0.0}}, {"quantity": "reaction energy to the lowest adsorbed product found", "definition": "The energy of the lowest adsorbed product found, less that of the surface before the step. It came from a later check, which compared the minima that DFT had already met with any new ones that a learned potential proposed and DFT relaxed. No path to it is given. In it the adatom is on 4 terrace atoms, and has O at 2.02 Å (on 2 terrace atoms), O at 2.02 Å (on 2 terrace atoms), O at 2.02 Å (on 2 terrace atoms) and O at 2.02 Å (on 2 terrace atoms).", "eV": {"r²SCAN+rVV10": -0.45, "rev-vdW-DF2": -0.38, "RPBE": -0.13}, "agreement": "The slab's 2 methods with dispersion agree on the sign, and span 0.07 eV, or 16% of r²SCAN+rVV10's value. RPBE, without dispersion, has the same sign as r²SCAN+rVV10."}, {"quantity": "desorption energy from the lowest adsorbed product found", "definition": "The energy of the products apart less that of this adsorbed product. No barrier to it was searched for.", "eV": {"r²SCAN+rVV10": 4.05, "rev-vdW-DF2": 3.27, "RPBE": 1.09}, "agreement": "The slab's 2 methods with dispersion agree on the sign, and span 0.78 eV, or 19% of r²SCAN+rVV10's value. RPBE, without dispersion, has the same sign as r²SCAN+rVV10."}], "notes": ["In the surface after the step the other adsorbed O atoms are in the lowest arrangement that was relaxed for this record, so the energies to the gas include their rearranging.", "The first search's path had its top at +0.82 eV from the surface before the step in r²SCAN+rVV10, and a saddle at which none of the step's bonds was clearly changing. So the search was repeated from another seed. That gave a path whose saddles and end reach +0.82 eV, and whose reaction energy, with any further reactions, is +3.60 eV. It was less sound or not clearly better, so this record gives the first. The first's reaction energy is +3.60 eV.", "In rev-vdW-DF2 the atoms' moments differ much from r²SCAN+rVV10's in the surface before the step, the saddle, the path's end and the surface after the step.", "In RPBE the atoms' moments differ much from r²SCAN+rVV10's in the surface before the step, the saddle, the path's end and the surface after the step."], "states": {"about": "All of these are r²SCAN+rVV10's, unless a key names another method. An atom's number is its place in the cell, and a bonded neighbour is any atom within about 1.3 times the sum of the covalent radii, which at a saddle can be a mere contact. Energies count from the surface before the step, with any arriving gas far away. An imaginary wavenumber is from DFT's curvature along a direction that the optimiser's model gave, so its size is a lower limit. Atoms' moments are Hirshfeld's. Where a molecule has no bound empty level, its LUMO is a state of its box. A d band's centre is taken from 10 eV below the Fermi level to 5 eV above. The dipole is the whole cell's, and is positive where its positive end is on top.", "in_order": [{"state": "the surface before the step", "is": "a minimum", "energy_eV": 0.0, "lengths_Å": {"Ru65–O71": 3.45, "Ru62–O71": 1.85, "Ru64–O71": 1.94}, "bonded_neighbours_Å": {"Ru62": "O71 1.85, O68 2.09, 9 Ru at 2.65 to 2.93", "Ru64": "O77 1.90, O71 1.94, 8 Ru at 2.57 to 2.87", "Ru65": "O67 1.79, O66 1.79, O68 1.87, Ru55 2.50, Ru60 2.93, Ru62 2.93, Ru63 3.06, Ru61 3.06", "O71": "Ru62 1.85, Ru64 1.94"}, "bader_charges_e": {"Ru62": 0.59, "Ru64": 0.73, "Ru65": 1.41, "O71": -0.74}, "moments_muB": {"cell": 0.95, "Ru62": 0.01, "Ru64": 0.02, "Ru65": 0.56, "O71": 0.01}, "work_function_eV": 6.48, "d_band_centres_from_the_fermi_level_eV": {"Ru62": -2.01, "Ru64": -1.93, "Ru65": -2.02}, "cell's_moment_by_method_muB": {"r²SCAN+rVV10": 0.9, "rev-vdW-DF2": 0.0, "RPBE": 0.0}, "dipole_e_Å": -0.82}, {"state": "the path's start", "is": "a minimum", "energy_eV": 0.0, "lengths_Å": {"Ru65–O71": 3.46, "Ru62–O71": 1.85, "Ru64–O71": 1.94}}, {"state": "the saddle", "is": "a saddle", "energy_eV": 0.82, "lengths_Å": {"Ru65–O71": 2.81, "Ru62–O71": 1.89, "Ru64–O71": 1.95}, "angles_deg": {"Ru62–O71–Ru65": 63, "Ru64–O71–Ru65": 120}, "imaginary_wavenumber_per_cm": 219, "bonded_neighbours_Å": {"Ru62": "O71 1.89, O68 2.00, 9 Ru at 2.56 to 2.84", "Ru64": "O77 1.89, O71 1.95, 8 Ru at 2.60 to 2.87", "Ru65": "O67 1.78, O66 1.93, O68 1.97, Ru55 2.48, Ru62 2.56, Ru63 2.68, Ru49 2.93", "O71": "Ru62 1.89, Ru64 1.95"}, "bader_charges_e": {"Ru62": 0.61, "Ru64": 0.74, "Ru65": 1.21, "O71": -0.77}, "moments_muB": {"cell": -0.04, "Ru62": -0.01, "Ru64": 0.0, "Ru65": -0.02, "O71": 0.0}, "work_function_eV": 6.55, "dipole_e_Å": -0.86, "other_bonds_since_the_reactants": "Ru49–Ru65 and Ru55–O66 formed"}, {"state": "the path's end", "is": "a minimum", "energy_eV": 0.08, "lengths_Å": {"Ru65–O71": 1.99, "Ru62–O71": 2.0, "Ru64–O71": 2.08}, "bonded_neighbours_Å": {"Ru62": "O68 2.00, O71 2.00, 9 Ru at 2.39 to 2.78", "Ru64": "O77 1.86, O71 2.08, 8 Ru at 2.59 to 2.88", "Ru65": "O67 1.76, O71 1.99, O68 1.99, Ru62 2.39, Ru49 2.69, Ru55 2.69, Ru63 3.07", "O71": "Ru65 1.99, Ru62 2.00, Ru64 2.08"}, "bader_charges_e": {"Ru62": 0.53, "Ru64": 0.7, "Ru65": 1.22, "O71": -0.84}, "moments_muB": {"cell": 0.21, "Ru62": -0.01, "Ru64": 0.0, "Ru65": 0.02, "O71": 0.0}, "work_function_eV": 6.27, "dipole_e_Å": -0.72, "other_bonds_since_the_reactants": "Ru49–Ru65, Ru53–O66 and Ru55–O66 formed, and Ru60–Ru65, Ru61–Ru65 and Ru65–O66 parted"}, {"state": "the surface after the step", "is": "a minimum", "bonded_neighbours_Å": {"Ru62": "O75 2.00, O72 2.03, 8 Ru at 2.47 to 2.92", "Ru64": "O77 2.00, O72 2.02, 8 Ru at 2.47 to 2.92"}, "bader_charges_e": {"Ru62": 0.57, "Ru64": 0.57}, "moments_muB": {"cell": 0.0, "Ru62": -0.03, "Ru64": 0.03}, "work_function_eV": 6.2, "cell's_moment_by_method_muB": {"r²SCAN+rVV10": 0.0, "rev-vdW-DF2": 0.0, "RPBE": 0.0}, "dipole_e_Å": -0.66}, {"state": "the leaving gas", "is": "a molecule of RuO₄", "lengths_Å": {"Ru65–O71": 1.68}, "bonded_neighbours_Å": {"Ru65": "O71 1.68, O67 1.68, O68 1.68, O66 1.68", "O71": "Ru65 1.68"}, "bader_charges_e": {"Ru65": 2.42, "O71": -0.61}, "homo_lumo_gap_eV": {"r²SCAN+rVV10": 3.5}}]}, "structures": {"about": "Positions in Å of the reacting groups and the atoms that hold them, with the vacuum along +z. The minima and saddles are r²SCAN+rVV10's. The slab is periodic in its plane, so two bonded atoms may be printed a cell apart.", "the path's start": "Ru49 4.13 5.29 13.00; Ru53 -1.43 5.29 13.00; Ru55 1.35 5.25 12.95; Ru60 -0.02 3.19 13.92; Ru61 -0.06 7.46 13.84; Ru62 2.72 3.19 13.92; Ru63 2.76 7.46 13.84; Ru64 5.45 3.08 13.94; Ru65 1.35 5.28 15.45; O66 -0.07 6.36 15.54; O67 2.77 6.37 15.54; O68 1.35 3.41 15.48; O71 4.01 3.09 15.24", "the saddle": "Ru49 4.08 5.30 13.07; Ru53 -1.44 5.28 12.98; Ru55 1.34 5.25 12.94; Ru60 -0.07 3.18 13.91; Ru61 -0.03 7.42 13.76; Ru62 2.73 3.15 13.90; Ru63 2.82 7.49 13.99; Ru64 5.44 3.08 13.95; Ru65 2.15 5.23 15.28; O66 0.35 5.81 14.94; O67 3.06 6.68 15.81; O68 1.39 3.42 15.37; O71 4.02 3.13 15.28", "the path's end": "Ru49 4.07 5.25 13.08; Ru53 -1.37 5.32 13.11; Ru55 1.33 5.25 13.08; Ru60 -0.08 3.12 13.93; Ru61 0.04 7.48 13.76; Ru62 2.70 3.04 13.77; Ru63 2.70 7.52 13.88; Ru64 5.47 3.12 13.93; Ru65 2.70 4.83 15.36; O66 0.02 5.66 14.56; O67 2.70 6.57 15.65; O68 1.46 3.28 15.32; O71 3.94 3.28 15.32"}, "notes_on_the_results": {"doubts": ["In r²SCAN+rVV10 this slab is slightly lower with weak magnetic moments, which are probably an artefact of the functional.", "By the path's end, Ru65–O66 parted too. The equation doesn't show that, and the energies include it.", "At the saddle none of the step's own bonds is clearly forming or breaking: each is either well beyond a bond's length or little changed by the unstable mode, in which O66 moves most. So it's either a very loose saddle or that of another motion on the way, such as a group's turning. Values that rest on it are this path's, and a better path may lie lower."]}, "run_times": ["search for an adatom's site with the learned potential PET-MAD and D3(BJ), 2 runs (77 atoms): 784 to 824 s each on 16 vCPUs (AMD EPYC).", "r²SCAN+rVV10 relaxation, with the learned potential PET-MAD choosing the steps, 16 runs (72 to 77 atoms): 215 to 3,390 s each on 16 vCPUs (AMD EPYC, AMD EPYC 9755, Intel Xeon, Intel Xeon 6975P-C, Intel Xeon Platinum 8488C).", "r²SCAN+rVV10 single point, with a search for lower electronic states, 22 runs (72 to 77 atoms): 1,687 to 4,258 s each on 16 vCPUs (AMD EPYC, AMD EPYC 9755, Intel Xeon, Intel Xeon 6975P-C).", "r²SCAN+rVV10 relaxations of a molecule in the DFT code, from several shapes and spins (5 atoms): 162 s on 8 vCPUs (AMD EPYC).", "starts for a second search with the learned potential PET-MAD and D3(BJ), 3 runs (77 atoms): 180 to 230 s each on 8 vCPUs (AMD EPYC, Intel Xeon).", "searches for saddles and their ends with a learned potential, and not DFT, 3 runs (77 atoms): 13 to 22 s each on one shared H100.", "single points on a second search's paths with the learned potential PET-MAD and D3(BJ), 3 runs (77 atoms): 106 to 132 s each on 4 vCPUs (AMD EPYC).", "search for the step's paths with the learned potential PET-MAD and D3(BJ), 3 runs (77 atoms): 917 to 2,588 s each on 16 vCPUs (Intel Xeon).", "r²SCAN+rVV10 search for saddles and their ends in the DFT code, with the learned potential PET-MAD choosing the steps, 2 runs (77 atoms): 11,676 to 13,462 s each on 16 vCPUs (AMD EPYC, Intel Xeon).", "relaxations with the learned potential PET-MAD and D3(BJ) (72 atoms): 392 s on 8 vCPUs (Intel Xeon).", "r²SCAN+rVV10 relaxation of a molecule in the DFT code, with the learned potential PET-MAD choosing the steps, 3 runs (5 atoms): 30 to 33 s each on 8 vCPUs (AMD EPYC, AMD EPYC 9755, Intel Xeon 6975P-C).", "r²SCAN+rVV10 single point of a molecule in the DFT code, with a search for lower electronic states, 3 runs (5 atoms): 46 to 52 s each on 8 vCPUs (AMD EPYC, AMD EPYC 9755).", "rev-vdW-DF2 single point of a molecule in the DFT code, with a search for lower electronic states (5 atoms): 22 s on 8 vCPUs (AMD EPYC).", "RPBE single point of a molecule in the DFT code, with a search for lower electronic states (5 atoms): 13 s on 8 vCPUs (AMD EPYC).", "rev-vdW-DF2 single point, with a search for lower electronic states, 2 runs (77 atoms): 624 to 663 s each on 16 vCPUs (AMD EPYC 9755, Intel Xeon).", "RPBE single point, with a search for lower electronic states, 2 runs (77 atoms): 295 to 623 s each on 16 vCPUs (AMD EPYC, AMD EPYC 9755).", "rev-vdW-DF2 single points on 3 structures in the DFT code, with a search for lower electronic states, 2 runs (77 atoms): 1,538 to 1,603 s each on 16 vCPUs (Intel Xeon 6975P-C).", "RPBE single points on 3 structures in the DFT code, with a search for lower electronic states, 2 runs (77 atoms): 1,278 to 1,704 s each on 16 vCPUs (Intel Xeon 6975P-C).", "r²SCAN+rVV10 force constants by finite differences in the DFT code, 8 runs (72 to 77 atoms): 2,731 to 6,595 s each on 16 vCPUs (AMD EPYC, AMD EPYC 9755, Intel Xeon, Intel Xeon 6975P-C).", "r²SCAN+rVV10 force constants by finite differences in the DFT code (5 atoms): 135 s on 8 vCPUs (AMD EPYC)."]}